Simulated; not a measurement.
{"formula": "C12H16N2O6S2", "space_group": "P2_1/c", "property": "refractive index and optical absorption", "method": {"name": "r²SCAN+rVV10 by independent particles, moved to HSE06's gap, without excitons, local fields, phonons or spin–orbit coupling", "program": "dft", "known_error": "In our tests on three crystals of molecules or rare-gas atoms the refractive index was 6 to 9% too high, partly because their relaxed cells are denser than the measured ones."}, "notes": ["Local fields, which are strong in a molecule or a molecular ion, would lower the index most along its bonds, and can halve the birefringence, though they hardly changed a carbonate's.", "The onsets rest on HSE06's gap, which is too narrow in such crystals, and leave out excitons, which lower a real edge and so take back much of that error, or reverse it. In our two tests, that gap lay 0.3 and 0.4 eV above the measured edge of absorption.", "The remaining notes are on the crystal's structure and ground state.", "In a crystal of molecules, the gap in r²SCAN+rVV10 was typically 35 to 45% narrower than by G₀W₀ in our tests."], "values": {"refractive_index_at_long_wavelengths": 1.72, "electronic_permittivity": 2.97, "refractive_index_at_589_nm": 1.77, "refractive_index_at_589_nm_by_polarisation": {"along b": 1.61, "at 42° from a": 1.82, "at 34° from c": 1.88}, "birefringence_at_long_wavelengths": 0.221, "birefringence_at_589_nm": 0.263, "abbe_number": 18, "onset_of_direct_absorption_at_1_per_μm_eV": 3.8, "onset_above_band_gap_eV": 0.0, "onset_of_direct_absorption_at_10_per_μm_eV": 4.02, "direct_absorption_at_589_nm_per_μm": 0, "efficiency_of_an_ideal_solar_cell_0.5_μm_thick_by_direct_absorption_percent": 0.2}, "structure": {"cell": {"a": 11.176, "b": 8.09, "c": 8.289, "beta": 98.52}, "sites": [["C", "4e", 0.0025, 0.1229, 0.2816], ["C", "4e", 0.0623, 0.012, 0.0334], ["C", "4e", 0.0914, 0.08, 0.192], ["C", "4e", 0.1201, 0.601, 0.2823], ["C", "4e", 0.1513, 0.5346, 0.4353], ["C", "4e", 0.4533, 0.5486, 0.0381], ["H", "4e", 0.0266, 0.1743, 0.4027], ["H", "4e", 0.1905, 0.6373, 0.2127], ["H", "4e", 0.1851, 0.0983, 0.2433], ["H", "4e", 0.4048, 0.0294, 0.6138], ["H", "4e", 0.3882, 0.607, 0.9444], ["H", "4e", 0.4262, 0.2458, 0.4191], ["H", "4e", 0.4388, 0.1365, 0.2512], ["H", "4e", 0.4488, 0.7639, 0.1701], ["O", "4e", 0.3241, 0.1733, 0.0363], ["O", "4e", 0.3326, 0.5959, 0.663], ["O", "4e", 0.3748, 0.5686, 0.3835], ["N", "4e", 0.486, 0.1814, 0.3575], ["S", "4e", 0.3073, -0.0058, 1.0073]], "relaxed_in": "r²SCAN+rVV10", "starting_structure": "a measured one from the Crystallography Open Database"}, "ground_state": {"method": "r²SCAN+rVV10", "program": "dft", "energy_above_hull_meV_per_atom": 160, "magnetic_order": "none"}, "notes_on_the_results": {"notes": ["Every transition is moved up by 0.68 eV, which makes the least direct gap 3.80 eV, as in HSE06. That is also its band gap.", "The transition across r²SCAN+rVV10's least direct gap, at Γ, is weak: its Kane energy 2|p|²/m is 0.70 eV, as a mean over polarisations. The first transition at that point whose mean Kane energy is 1 eV or more lies 0.54 eV higher.", "Some polarisation reaches 1 per μm at 3.80 eV, and at 4.12 eV all of them do, a spread of 0.31 eV. The first polarisation lies perpendicular to the bc plane and the last along b, 90° apart.", "Up to 11 eV, the mean ε₂, smoothed by 0.1 eV, has 5 peaks, of which the lowest in energy and the most prominent are 2.0 at 4.2 eV, 5.2 at 5.1 eV, 2.3 at 5.9 eV and 2.4 at 7.0 eV."]}, "run_times": {"this_property": ["HSE06 single point with band energies (76 atoms, 8 k-points, bands at 4 k-points): 32 s on 32 vCPUs (Intel Xeon).", "r²SCAN+rVV10 single point with independent-particle optics (76 atoms, 24 k-points, 303 bands, k·p interpolation between the k-points): 49 s on 16 vCPUs (AMD EPYC).", "r²SCAN+rVV10 single point with independent-particle optics (76 atoms, 24 k-points, 1 k-point for the optics, 106 empty bands): 27 s on 16 vCPUs (AMD EPYC).", "Together these used 37 vCPU-minutes."]}}